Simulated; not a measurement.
{"material": "amorphous SiO₂/largely crystalline HfO₂ with an oxide layer of 50% Rb and 50% Ta", "family": "dipole layers between amorphous silica and largely crystalline hafnia", "design": {"dopant": "Rb", "codopant": "Ta", "share": 50}, "added_cations_1e14_per_cm2": {"Rb": 3.63, "Ta": 3.63}, "method": "Learned potentials made this structure. NEP89 quenched the two films, and PET-MAD relaxed them, and then, with every mass set to 25 u, melted the middle of the stack at 5000 K, held it at 3200 K for 4.5 ps, cooled it to 1400 K in 9 ps and then to 100 K, and relaxed it. r²SCAN at 500 eV (PAW, Γ point, dipole correction) then relaxed it for up to 12 steps, towards 0.12 eV/Å. Atoms tagged 0 stayed where the potentials put them, and those tagged 2 moved as one body. The undoped stacks' and crystalline oxides' values were calculated beforehand in the DFT code, with the same PAW files. A threshold shift is the vacuum step of a blank, which is the same stack with a layer of HfO₂, less this stack's.", "check_against_measurements": "This method missed its check: for six elements, differences between mean shifts were 0.32 V off, where 0.25 was allowed and predicting no change gives 0.44. That supports a large change's direction, and not its size. The other quantities are unchecked. No measured shift was compared for Rb.", "limits": "There is no silicon channel, gate metal or fixed charge, and the layer was put at the interface by hand. The potentials have no explicit long-range electrostatics. PET-MAD's energies favour large dipoles more than r²SCAN's do, so it probably exaggerates differences between layers. The slab's free faces can set its gap. The melt's height is fixed by an assumed volume for each oxide, which the added thickness mostly repeats.", "note": "This is one small glass. Its step scatters from glass to glass by 0.6 to 1.2 V, depending on the layer, so only the mean of many is a prediction. A state's shares are as the DFT code divides it among the atoms, and another division would give other shares.", "zero_of_the_shifts": "The blank only adds HfO₂ to HfO₂, which should shift nothing, yet its vacuum step lies 0.26 ± 0.05 V from that of the stack with no layer, for an unknown cause. So the zero of these shifts is unsure by about that much, and those from the blank were mostly more negative than the measured ones.", "threshold_shift_of_all_cells_V": {"mean": -1.18, "standard_error": 0.084, "cells": 128, "mean_from_the_stack_with_no_layer": -0.916}, "r2SCAN": {"vacuum_step_hafnia_less_silica_eV": 0.266, "slab_gap_eV": 3.916, "highest_filled_state_shares": {"O": 0.95, "Si": 0.0, "Hf": 0.05, "Ta": 0.0, "Rb": 0.0}, "lowest_empty_state_shares": {"O": 0.7, "Si": 0.25, "Hf": 0.01, "Ta": 0.02, "Rb": 0.02}, "threshold_shift_V": -1.85, "largest_force_left_eV_per_angstrom": 1.047, "dopants": {"Rb": {"effective_coordination_number": 6.8, "oxygen_bond_angstrom": 2.992, "share_of_its_oxygens_on_Si": 0.35, "share_of_its_oxygens_on_Hf": 0.43}, "Ta": {"effective_coordination_number": 4.92, "oxygen_bond_angstrom": 1.938, "share_of_its_oxygens_on_Si": 0.12, "share_of_its_oxygens_on_Hf": 0.59}}, "Si_O_Si_bridges": 47, "oxygens_on_one_Si": 2, "O_O_bonds": 0}, "structure_from_the_learned_potentials": {"cell_angstrom": [10.5, 10.5, 30.0], "elements": "O O Si O O O O Si O O O Si O O O Si O Si Si O O O O O O O Si O Si Si O O O Si O O Si O Si O Si O O O O Si O O Si O Si O O O O Si O O Si O O Si Si O O Si Si O Si Si O O O Hf O Hf O Hf Hf Hf Hf Hf O O O O O Hf O O O O O O O Hf O Hf O Hf O Hf O O Hf O Hf O Hf O O O Hf O O O O Hf O O O O O Hf O Hf Hf O O O Hf O Hf O O O O Hf O Hf O O O O O Ta Rb O Ta Ta O Ta O Rb O O O Rb O O O O Rb O", "tags": "01110110011110011111010011011001010100000110011000001100011110110000110111122212122222121112121122212221112212111122212212121121121111112222212111111111111111111111", "positions_angstrom": [[8.967, 6.445, 8.485], [10.244, 9.932, 12.816], [1.088, 3.317, 12.071], [5.078, 6.73, 10.068], [9.405, 0.626, 8.371], [8.554, 6.137, 12.752], [9.117, 4.875, 10.543], [9.169, 3.607, 6.616], [5.308, 5.463, 5.657], [4.397, 3.155, 13.901], [7.948, 8.797, 12.924], [7.636, 7.36, 12.212], [3.674, 7.757, 12.004], [7.286, 8.563, 8.248], [1.901, 3.538, 7.898], [0.922, 0.241, 12.037], [8.536, 10.331, 10.769], [1.995, 4.323, 9.281], [9.737, 10.258, 9.667], [2.904, 9.401, 9.991], [4.008, 9.13, 7.737], [3.564, 4.744, 9.475], [6.119, 5.39, 8.09], [0.86, 5.498, 9.158], [4.63, 10.318, 11.694], [8.292, 1.011, 13.026], [3.455, 10.267, 8.733], [7.737, 3.623, 12.405], [3.393, 9.281, 11.521], [6.698, 5.622, 6.538], [3.082, 10.198, 5.576], [0.572, 0.243, 10.45], [2.336, 0.606, 7.909], [8.694, 10.118, 12.363], [7.866, 4.524, 6.191], [1.015, 1.764, 12.523], [9.377, 0.523, 6.744], [7.292, 7.122, 6.182], [1.704, 3.716, 6.295], [3.676, 7.601, 5.442], [1.979, 0.696, 6.314], [2.202, 9.855, 12.456], [6.087, 7.08, 12.52], [3.804, 6.419, 7.622], [4.608, 0.813, 9.256], [3.86, 3.676, 12.533], [6.329, 1.694, 11.449], [8.884, 2.026, 6.292], [8.414, 7.812, 9.159], [9.402, 3.874, 8.201], [4.685, 5.792, 8.813], [0.396, 0.261, 6.166], [1.37, 3.401, 10.476], [2.3, 4.069, 12.792], [2.661, 4.949, 5.732], [9.754, 5.168, 9.106], [0.123, 4.007, 5.934], [10.282, 4.058, 12.678], [7.153, 2.164, 12.789], [4.506, 5.096, 12.059], [7.836, 7.53, 10.629], [7.172, 8.71, 6.614], [8.905, 4.682, 12.112], [3.928, 2.49, 11.36], [8.358, 9.813, 6.246], [4.127, 9.036, 6.121], [3.829, 6.07, 6.039], [2.122, 2.226, 5.738], [4.804, 6.616, 11.662], [4.874, 1.238, 10.884], [5.762, 9.239, 5.948], [9.782, 8.701, 9.253], [0.275, 6.857, 20.759], [7.454, 3.144, 18.853], [1.902, 7.128, 18.779], [3.818, 9.377, 23.023], [0.317, 5.496, 24.503], [2.066, 1.541, 24.127], [3.682, 8.328, 18.756], [7.314, 4.133, 23.033], [5.553, 5.871, 20.39], [2.067, 6.793, 24.131], [9.057, 5.544, 22.552], [7.319, 7.941, 24.558], [9.054, 0.293, 22.54], [0.316, 7.939, 24.554], [0.371, 1.63, 20.688], [0.316, 4.13, 23.029], [3.796, 6.934, 20.451], [1.842, 9.579, 18.948], [7.435, 1.719, 20.486], [5.569, 8.263, 22.743], [5.672, 7.277, 18.764], [2.065, 5.542, 22.548], [9.313, 4.342, 18.926], [0.288, 8.332, 19.394], [7.314, 2.688, 24.556], [7.316, 9.379, 23.024], [9.063, 3.017, 22.74], [9.01, 5.724, 20.395], [9.065, 8.263, 22.74], [0.315, 9.378, 23.025], [7.311, 0.246, 24.498], [0.322, 4.344, 20.936], [7.291, 8.577, 19.207], [0.339, 9.611, 20.976], [9.062, 1.542, 24.126], [5.564, 3.016, 22.742], [2.117, 0.402, 20.442], [5.568, 5.545, 22.55], [5.571, 2.243, 19.104], [3.964, 7.085, 16.99], [0.349, 3.084, 19.333], [3.761, 2.763, 17.104], [3.818, 0.243, 24.496], [2.068, 3.014, 22.737], [0.316, 2.686, 24.549], [9.083, 0.576, 20.423], [5.563, 0.294, 22.538], [3.817, 7.938, 24.554], [7.241, 4.42, 20.66], [2.066, 8.264, 22.739], [9.193, 7.051, 18.735], [5.568, 6.792, 24.136], [7.353, 6.988, 20.593], [3.76, 3.143, 19.202], [5.564, 1.539, 24.126], [7.805, 8.519, 17.152], [1.975, 4.326, 18.934], [0.308, 0.246, 24.496], [5.588, 0.646, 20.418], [9.185, 1.917, 18.679], [2.081, 5.789, 20.398], [9.154, 9.619, 19.054], [3.546, 9.696, 17.191], [6.748, 2.734, 16.875], [7.313, 5.496, 24.514], [9.065, 6.794, 24.136], [3.813, 2.686, 24.556], [3.816, 4.13, 23.03], [2.063, 0.291, 22.544], [3.725, 1.672, 20.64], [3.816, 5.496, 24.505], [3.809, 4.415, 20.9], [4.855, 4.634, 15.879], [2.93, 0.926, 16.875], [9.153, 1.475, 15.832], [7.315, 5.311, 17.826], [8.362, 6.745, 16.886], [5.278, 2.74, 15.657], [3.782, 9.631, 20.778], [5.449, 5.928, 17.074], [1.454, 0.842, 15.869], [1.941, 5.08, 16.148], [2.09, 1.714, 18.645], [6.639, 2.212, 14.292], [7.336, 9.733, 20.922], [1.251, 8.622, 15.166], [5.69, 9.816, 18.929], [9.867, 6.587, 15.901], [6.722, 6.629, 15.794], [4.983, 4.797, 18.689], [5.746, 9.188, 15.31], [4.402, 1.037, 15.56]]}, "structure_after_r2SCAN": {"cell_angstrom": [10.5, 10.5, 30.0], "elements": "O O Si O O O O Si O O O Si O O O Si O Si Si O O O O O O O Si O Si Si O O O Si O O Si O Si O Si O O O O Si O O Si O Si O O O O Si O O Si O O Si Si O O Si Si O Si Si O O O Hf O Hf O Hf Hf Hf Hf Hf O O O O O Hf O O O O O O O Hf O Hf O Hf O Hf O O Hf O Hf O Hf O O O Hf O O O O Hf O O O O O Hf O Hf Hf O O O Hf O Hf O O O O Hf O Hf O O O O O Ta Rb O Ta Ta O Ta O Rb O O O Rb O O O O Rb O", "tags": "01110110011110011111010011011001010100000110011000001100011110110000110111122212122222121112121122212221112212111122212212121121121111112222212111111111111111111111", "positions_angstrom": [[8.967, 6.445, 8.485], [10.219, 9.85, 12.761], [1.129, 3.326, 12.15], [4.995, 6.808, 10.022], [9.405, 0.626, 8.371], [8.514, 6.114, 12.724], [9.146, 4.805, 10.555], [9.169, 3.607, 6.616], [5.308, 5.463, 5.657], [5.04, 3.553, 13.455], [7.863, 8.764, 12.872], [7.574, 7.312, 12.188], [3.665, 7.892, 12.038], [7.286, 8.563, 8.248], [1.901, 3.538, 7.898], [0.846, 0.266, 12.04], [8.504, 10.29, 10.749], [2.01, 4.326, 9.292], [9.72, 10.25, 9.672], [2.896, 9.438, 10.001], [4.008, 9.13, 7.737], [3.599, 4.701, 9.396], [6.119, 5.39, 8.09], [0.86, 5.498, 9.158], [4.649, 10.389, 11.695], [8.301, 0.975, 13.002], [3.455, 10.267, 8.733], [7.865, 3.55, 12.56], [3.378, 9.398, 11.535], [6.698, 5.622, 6.538], [3.082, 10.198, 5.576], [0.556, 0.236, 10.438], [2.336, 0.606, 7.909], [8.658, 10.077, 12.354], [7.866, 4.524, 6.191], [0.796, 1.799, 12.478], [9.377, 0.523, 6.744], [7.292, 7.122, 6.182], [1.704, 3.716, 6.295], [3.676, 7.601, 5.442], [1.979, 0.696, 6.314], [2.205, 10.009, 12.461], [6.028, 6.959, 12.43], [3.804, 6.419, 7.622], [4.608, 0.813, 9.256], [3.932, 3.746, 12.395], [6.389, 1.73, 11.396], [8.884, 2.026, 6.292], [8.414, 7.812, 9.159], [9.402, 3.874, 8.201], [4.685, 5.792, 8.813], [0.396, 0.261, 6.166], [1.478, 3.478, 10.567], [2.434, 3.752, 12.977], [2.661, 4.949, 5.732], [9.754, 5.168, 9.106], [0.123, 4.007, 5.934], [10.425, 4.246, 12.712], [7.118, 2.121, 12.84], [4.098, 5.249, 11.883], [7.813, 7.491, 10.603], [7.172, 8.71, 6.614], [8.953, 4.655, 12.151], [3.97, 2.532, 11.262], [8.358, 9.813, 6.246], [4.127, 9.036, 6.121], [3.829, 6.07, 6.039], [2.122, 2.226, 5.738], [4.688, 6.69, 11.616], [4.934, 1.278, 10.852], [5.762, 9.239, 5.948], [9.779, 8.698, 9.232], [0.106, 7.318, 20.343], [7.367, 3.635, 18.484], [1.749, 7.605, 18.415], [3.675, 9.813, 22.622], [0.174, 5.932, 24.102], [1.922, 1.976, 23.725], [3.489, 8.73, 18.438], [7.171, 4.569, 22.632], [5.407, 6.327, 19.987], [1.924, 7.228, 23.73], [8.914, 5.979, 22.15], [7.176, 8.377, 24.157], [8.911, 0.728, 22.139], [0.173, 8.374, 24.152], [0.235, 2.08, 20.323], [0.173, 4.566, 22.627], [3.646, 7.345, 20.096], [1.605, 10.122, 18.389], [7.367, 2.216, 20.159], [5.426, 8.698, 22.341], [5.45, 7.818, 18.301], [1.922, 5.978, 22.146], [9.177, 4.838, 18.556], [0.111, 8.787, 18.969], [7.171, 3.124, 24.154], [7.173, 9.815, 22.622], [8.92, 3.452, 22.338], [8.834, 6.211, 20.022], [8.922, 8.698, 22.338], [0.172, 9.814, 22.623], [7.168, 0.682, 24.096], [0.197, 4.801, 20.544], [7.122, 9.081, 18.767], [0.212, 10.039, 20.544], [8.919, 1.978, 23.724], [5.422, 3.452, 22.34], [1.942, 0.839, 20.008], [5.425, 5.981, 22.148], [5.486, 2.911, 18.92], [3.701, 7.394, 16.458], [0.202, 3.539, 18.962], [3.748, 2.972, 16.854], [3.675, 0.679, 24.095], [1.925, 3.449, 22.335], [0.174, 3.122, 24.147], [8.96, 1.025, 20.037], [5.42, 0.729, 22.136], [3.674, 8.373, 24.152], [7.11, 4.902, 20.291], [1.924, 8.699, 22.338], [8.991, 7.535, 18.354], [5.425, 7.228, 23.735], [7.157, 7.466, 20.164], [3.595, 3.58, 18.856], [5.421, 1.975, 23.725], [7.664, 8.947, 16.704], [1.822, 4.786, 18.53], [0.165, 0.681, 24.095], [5.551, 1.2, 20.04], [9.064, 2.372, 18.314], [1.912, 6.218, 20.019], [9.006, 10.107, 18.599], [3.558, 10.056, 16.851], [6.626, 3.054, 16.591], [7.17, 5.932, 24.112], [8.922, 7.229, 23.734], [3.67, 3.121, 24.154], [3.673, 4.565, 22.629], [1.92, 0.726, 22.142], [3.589, 2.045, 20.212], [3.673, 5.931, 24.104], [3.628, 4.838, 20.525], [4.708, 4.861, 15.506], [2.721, 1.208, 16.597], [8.82, 0.935, 16.033], [7.087, 5.72, 17.495], [8.151, 7.124, 16.536], [5.194, 2.954, 15.386], [3.573, 9.996, 20.223], [5.184, 6.298, 16.621], [1.243, 1.001, 15.617], [1.68, 5.185, 15.698], [1.882, 2.195, 18.279], [6.476, 1.828, 14.278], [7.217, 10.186, 20.523], [1.407, 8.688, 15.09], [5.778, 10.533, 18.464], [9.657, 6.877, 15.584], [6.528, 7.012, 15.417], [4.708, 5.314, 18.305], [5.511, 9.599, 14.899], [4.002, 1.449, 15.092]]}, "run_times": ["melt and quench of 2 cells with the learned potential PET-MAD, 64 runs (164 atoms): 2,657 to 6,683 s each on 4 vCPUs (AMD EPYC, Intel Xeon).", "r²SCAN relaxation, 128 runs (164 atoms): 102 to 1,099 s each on 16 vCPUs (AMD EPYC, Intel Xeon).", "HSE06 single point, 4 runs (164 atoms): 450 to 1,037 s each on 16 vCPUs (AMD EPYC, Intel Xeon)."]}